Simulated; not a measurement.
{"series": "The resistance of the Σ81 (778)[1-10] symmetric tilt boundary in cubic conductors", "what_changes": "the conductor, and with it any crystal structure and the boundary's lowest form, such as which element lies on its plane", "about": "These values are gathered from the members' own records, and the series may have further members that aren't given here. A pair of members is compared in the methods that have both. The methods disagree on it if two put it in opposite orders, each by more than any stated margin, and it's otherwise too close to tell if one is within that margin. Signs are counted likewise. A percentage is null where the mean size is within the margin. Agreement between methods doesn't show that they're right.", "quantities": [{"quantity": "the specific resistance at 300 K, in fΩ m²", "methods_and_checks": [{"for": ["Mo (bcc)", "Ta (bcc)"], "about": "Landauer transmission from plane-wave DFT, in r²SCAN, PBEsol and LAK (the meta-GGA of Lebeda, Aschebrock and Kümmel), across one flat, ordered boundary that r²SCAN relaxed from potentials' proposals. The resistance leaves out the perfect crystals' ballistic one. This method missed its lab check. As a share of what measured polycrystals show for each boundary crossed, which is itself uncertain by up to twofold, the median resistance of clean coincidence boundaries was about 90% in Al, 20% in Cu and 20% in Ni. Against less certain measurements it was about 50% in Au and 80% in Mo. Aluminium's coherent twin resisted 9 times as much as in its one measurement, in each of two programs. Earlier studies by this method missed too, as real boundaries in bulk metals resisted more than the calculated ones."}, {"for": ["W (bcc)"], "about": "Landauer transmission from plane-wave DFT, in r²SCAN, PBEsol, LAK (the meta-GGA of Lebeda, Aschebrock and Kümmel) and PBEsol+SOC (with spin–orbit coupling), across one flat, ordered boundary that r²SCAN relaxed from potentials' proposals. The resistance leaves out the perfect crystals' ballistic one. This method missed its lab check. As a share of what measured polycrystals show for each boundary crossed, which is itself uncertain by up to twofold, the median resistance of clean coincidence boundaries was about 90% in Al, 20% in Cu and 20% in Ni. Against less certain measurements it was about 50% in Au and 80% in Mo. Aluminium's coherent twin resisted 9 times as much as in its one measurement, in each of two programs. Earlier studies by this method missed too, as real boundaries in bulk metals resisted more than the calculated ones."}], "members": [{"member": "Mo (bcc)", "note": "In the transmission's longer slab r²SCAN leaves a force of 0.15 eV/Å on a relaxed atom.", "r²SCAN": 0.715, "PBEsol": 0.688, "LAK": 0.748}, {"member": "Ta (bcc)", "note": "Few or none of the search's random starts led straight to this form, so a lower one may well exist. A lower candidate was set aside, since its grains had distorted to their middles or its relaxation hadn't ended. The bicrystal in which it was searched was distorted even in its grains' middles, so thicker grains may have another form. In the transmission's longer slab r²SCAN leaves a force of 0.16 eV/Å on a relaxed atom.", "r²SCAN": 1.14, "PBEsol": 1.06, "LAK": 1.27}, {"member": "W (bcc)", "note": "In the transmission's longer slab r²SCAN leaves a force of 0.15 eV/Å on a relaxed atom.", "r²SCAN": 1.25, "PBEsol": 1.13, "LAK": 1.56, "PBEsol+SOC": 1.32}], "agreement": {"margin": 0.02, "all methods": {"on_each_member's_sign": {"agree": 3, "disagree": 0}, "on_each_pair's_order": {"agree": 3, "disagree": 0}}, "PBEsol against r²SCAN": {"on_each_member's_sign": {"agree": 3, "disagree": 0}, "on_each_pair's_order": {"agree": 3, "disagree": 0}, "mean_difference": -0.0757, "mean_absolute_difference_as_percent_of_the_mean_size": 7.3, "mean_absolute_difference_in_changes_between_members_as_percent_of_their_mean_size": 17.4}, "LAK against r²SCAN": {"on_each_member's_sign": {"agree": 3, "disagree": 0}, "on_each_pair's_order": {"agree": 3, "disagree": 0}, "mean_difference": 0.158, "mean_absolute_difference_as_percent_of_the_mean_size": 15.2, "mean_absolute_difference_in_changes_between_members_as_percent_of_their_mean_size": 51.8}}}]}